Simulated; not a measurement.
{"formula": "Ba2PtO3", "space_group": "Immm", "property": "surface energy and band edges", "of": {"face": "(1 1 0)", "terminations": ["Ba2PtO2, with O at 1.41 Å beneath it as cut", "O, with Ba2PtO2 at 1.41 Å beneath it as cut"]}, "method": {"name": "r²SCAN on a slab, with HSE06 for the band edges that are marked so", "program": "dft", "known_error": "In our tests on ten faces, ionisation energies were on average 0.4 eV off in HSE06 and 0.8 in r²SCAN, and up to 1.1 and 1.7 too low (MgO), and seven faces' affinities 0.3 and 0.4 eV off on average, and up to 0.9 and 1.2; the surface energy is untested."}, "notes": ["The band edges given are the crystal's own.", "The surface stress is rough: in our test on one face of a metal, it went from 0.8 to 1.9 N/m with the mesh and the thickness.", "The cut breaks 16.0 Ba–O (2.75 to 2.83 Å) and 2.7 Pt–O (2.04 Å) bonds per nm², for the two new faces together.", "The slab's two sides differ, so its energy and stress are their means, and any pair of numbers is in the order of the terminations.", "The slab is bare and stoichiometric. A learned potential (PET-OMat) chose its cut and starting positions, from which r²SCAN relaxed it, with its middle held. A reconstruction may have been missed.", "The values leave out spin–orbit coupling."], "caution": "Some of these results are doubtful; see the notes after them.", "values": {"mean_surface_energy_J_per_m2": 0.72, "ionisation_energy_eV": [3.17, 3.89], "electron_affinity_eV": [2.79, 3.51], "ionisation_energy_hse06_eV": [3.55, 4.46], "electron_affinity_hse06_eV": [1.87, 2.78], "work_function_eV": [3.24, 3.96], "mean_tensile_surface_stress_averaged_over_directions_N_per_m": 1.0, "outer_atoms_move_out_from_slab_middle_A": [{"Pt": 0.13, "Ba": -0.02, "O": -0.02}, {"O": -0.37}]}, "structure": {"cell": {"a": 3.903, "b": 4.079, "c": 13.294}, "sites": [["Ba", "4i", 0, 0, 0.3548], ["Pt", "2a", 0, 0, 0], ["O", "2d", 0.5, 0, 0.5], ["O", "4i", 0, 0, 0.1554]], "relaxed_in": "r²SCAN", "starting_structure": "a calculated one, made by putting other elements into a structure from the Materials Project or the Crystallography Open Database and relaxing it with the learned potential PET-OMat", "slab": {"atoms": 42, "thickness_A": 19.7, "surface_cell": {"a": 5.65, "b": 7.22, "gamma": 113.0}}}, "ground_state": {"method": "r²SCAN", "program": "dft", "energy_above_hull_meV_per_atom": 0, "magnetic_order": "none"}, "notes_on_the_results": {"notes": ["Relaxed in a learned potential, the crystal itself gains a little by distorting, which may have lowered this surface energy by up to 0.03 J/m².", "The slab has no gap, because its faces have states of their own or charge passes between them. Moments or a larger reconstruction could open a gap and lower the energy.", "HSE06 was run on a mesh that is coarse for a slab with no gap, so its band edges are less sure.", "HSE06 changes the step in potential across the face by 0.4 eV, far more than usual, so its band edges are less sure.", "Another cut of this face gives 0.72 J/m².", "The remaining notes are on the crystal's structure and ground state.", "In r²SCAN, a gap as narrow as this crystal's is often half the real one, or less."]}, "run_times": {"this_property": ["The learned potential PET-OMat, first guess at the structure, which DFT may not use (6 atoms): 12 s on 4 vCPUs (AMD EPYC).", "The learned potential PET-OMat, screening and relaxations of candidate slabs, 3 runs (at most 128 atoms): from 30 s (1 face) to 2.7 min (12 faces) on 16 vCPUs (AMD EPYC), summing to 4.1 min.", "r²SCAN relaxation in a fixed cell (12 atoms, 36 k-points, cell with vacuum, 5 steps): 22 s on 4 vCPUs (AMD EPYC).", "r²SCAN relaxation in a fixed cell, 9 runs (cell with vacuum): from 14 s (18 atoms, 36 k-points, 5 steps) to 2.2 min (84 atoms, 21 k-points, 9 steps) on 16 vCPUs (AMD EPYC), summing to 9.6 min.", "r²SCAN single point, 7 runs: from 11 s (12 atoms, 20 k-points, cell with vacuum) to 28 s (24 atoms, 16 k-points, cell with vacuum) on 4 vCPUs (AMD EPYC), summing to 2.0 min.", "r²SCAN single point, 12 runs: from 13 s (6 atoms, 2,300 k-points) to 3.0 min (84 atoms, 50 k-points, cell with vacuum) on 16 vCPUs (AMD EPYC), summing to 11 min.", "r²SCAN single point with band energies, 2 runs (cell with vacuum): 16 s (18 atoms, 56 k-points, bands at 39 k-points) and 48 s (36 atoms, 28 k-points, bands at 32 k-points) on 16 vCPUs (AMD EPYC).", "r²SCAN single point with band energies, 2 runs (6 atoms, bands at 1 k-point): 7 s (147 k-points) and 8 s (243 k-points) on 4 vCPUs (AMD EPYC).", "HSE06 single point with band energies (6 atoms, 147 k-points, bands at 5 k-points): 10 s on 16 vCPUs (AMD EPYC).", "HSE06 single point, 4 runs (cell with vacuum): from 16 s (12 atoms, 20 k-points) to 6.3 min (60 atoms, 8 k-points) on 16 vCPUs (AMD EPYC), summing to 9.5 min.", "Together these used 9.6 vCPU-hours.", "These runs were for 4 cuts of its faces together."]}}